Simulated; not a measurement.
{"formula": "Mg6PtAu2", "space_group": "P-62m", "property": "relaxed structure and formation energy", "method": {"name": "r²SCAN", "program": "dft", "known_error": "On alloys and other crystals with few anions or none in our tests, it missed measured formation enthalpies by 0.05 eV per atom and volumes by 1.5% on average. Its competing phases and elements may have used any of our builds. Put on one zero, their energies agreed within 0.13 meV per atom in nine of ten, but about one magnetic run in fifty ended in another state."}, "notes": ["A learned potential took the relaxation's first steps, and DFT finished it. No distortion of lower symmetry was looked for, except any that an order of spins or orbitals brings, so the crystal may be unstable against one.", "The values with spin–orbit coupling rest on a further run, with no atom moved. All the others leave it out.", "The hull is built from a list of measured and predicted phases of these elements, in the same method. Most of those were relaxed by a learned potential and then loosely by DFT, which in a few left the potential's cell as it was.", "In our tests the cohesive energies of 22 transition metals missed by 0.4 eV per atom on average, and a compound carries its elements' errors in proportion.", "The states at the Fermi level are averaged over about 0.1 eV.", "A label such as Mg1 counts that element's sites, in the structure's order.", "The formation energy is relative to hcp Mg, fcc Pt and fcc Au.", "Our list of phases has no other structure of this formula, so none was compared."], "structure": {"cell": {"a": 7.095, "c": 3.943}, "sites": [["Mg", "3f", 0.3995, 0, 0], ["Mg", "3g", 0.7491, 0, 0.5], ["Pt", "1a", 0, 0, 0], ["Au", "2d", "1/3", "2/3", 0.5]], "relaxed_in": "r²SCAN", "before_relaxation": {"source": "a guess, made by putting other elements into another crystal's structure, and relaxing or resizing it with learned potentials", "space_group": "P-62m", "cell": {"a": 7.163, "c": 3.875}, "sites": [["Mg", "3f", 0.3957, 0, 0], ["Mg", "3g", 0.7473, 0, 0.5], ["Pt", "1a", 0, 0, 0], ["Au", "2d", "1/3", "2/3", 0.5]]}}, "values": {"formation_energy_eV_per_atom": -0.59, "energy_above_hull_meV_per_atom": 0, "cohesive_energy_eV_per_atom": 3.12, "band_gap_eV": 0.0, "states_at_fermi_level_per_eV_per_atom": 0.31, "unenhanced_sommerfeld_coefficient_mJ_per_K2_per_mol_of_atoms": 0.74, "density_g_per_cm3": 7.1, "volume_Å3_per_atom": 19.1, "magnetic_order": "none", "formation_energy_with_spin_orbit_eV_per_atom": -0.59, "band_gap_with_spin_orbit_eV": 0.0, "states_at_fermi_level_with_spin_orbit_per_eV_per_atom": 0.32, "dimensions_of_bonding": 3, "is_polar": false, "nearest_neighbours_Å": {"Mg–Pt": 2.66, "Mg–Au": 2.71}, "neighbours": {"Mg1": "1 Pt at 2.83 Å, 4 Au at 2.93 Å and 6 Mg at 3.17 Å", "Mg2": "2 Pt at 2.66 Å, 2 Au at 2.71 Å and 8 Mg (2 at 3.08 and 6 at 3.17 Å)", "Pt": "9 Mg (6 at 2.66 and 3 at 2.83 Å) [tricapped trigonal prism]", "Au": "9 Mg (3 at 2.71 and 6 at 2.93 Å) [tricapped trigonal prism]"}, "shortest_distances_of_other_pairs_Å": {"Pt–Pt": 3.94, "Au–Au": 3.94}, "lowest_mixture_of_other_formulas": [{"formula": "Mg5Au3", "space_group": "I4/mcm", "share_of_atoms": 0.593, "formation_energy_eV_per_atom": -0.542, "structure_is_from": "Alexandria"}, {"formula": "Mg3Pt", "space_group": "P6_3cm", "share_of_atoms": 0.296, "formation_energy_eV_per_atom": -0.62, "structure_is_from": "the Materials Project"}, {"formula": "Mg2Pt", "space_group": "I4/mcm", "share_of_atoms": 0.111, "formation_energy_eV_per_atom": -0.739, "structure_is_from": "the Materials Project"}], "energy_above_that_mixture_meV_per_atom": -3}, "notes_on_the_results": {"notes": ["The relaxed crystal is itself among the listed phases, one built by analogy with a form of Mg₆PtTl₂.", "No lower state came from starting with parallel spins."]}, "run_times": {"relaxation_and_ground_state": ["The learned potential PET-MAD, first guess at the structure, which DFT may not use (9 atoms): 13 s on 4 vCPUs (Intel Xeon).", "r²SCAN single point, 5 runs (9 atoms): from 10 s (225 k-points, light settings) to 21 s (637 k-points) on 4 vCPUs (AMD EPYC), summing to 79 s.", "r²SCAN relaxation (9 atoms, 270 k-points, 6 steps): 26 s on 4 vCPUs (AMD EPYC).", "r²SCAN relaxation (9 atoms, 637 k-points, 5 steps): 13 s on 16 vCPUs (AMD EPYC).", "r²SCAN single point with band energies (9 atoms, 360 k-points, bands at 144 k-points): 12 s on 16 vCPUs (AMD EPYC).", "r²SCAN single point with density of states (9 atoms, 128 k-points, 1,024-point k-mesh for the density of states): 17 s on 4 vCPUs (AMD EPYC).", "r²SCAN+SOC single point with density of states (9 atoms, 128 k-points, 1,024-point k-mesh for the density of states): 23 s on 16 vCPUs (AMD EPYC).", "Together these used 22 vCPU-minutes."]}}